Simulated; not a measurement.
{"formula": "Hf4Mn3Ru", "space_group": "P4/mmm", "property": "Mössbauer parameters", "of": {"nucleus": "99Ru"}, "method": {"name": "r²SCAN", "program": "dft", "known_error": "In our tests its isomer shifts missed 11 measured ones by 0.06 mm/s on average, of a range of 1.9."}, "notes": ["The parameters are for atoms at rest. Velocities are for the γ ray of 89.4 keV. The coupling is eQVzz, for the excited level's tabulated quadrupole moment Q of +231 mb (Stone, IAEA, INDC(NDS)-0833, 2021).", "The hyperfine field rests on the calculated magnetic order, leaves out its orbital and dipolar parts, which can be as large, and isn't given as a value. In our tests on two oxides, with parallel spins, it was 0.9 and 2.9 times the measured one.", "The isomer shift is against Ru metal, from the density at the nucleus by a straight line that is fitted to the measured shifts of 11 sites. Four of those are complex ions, which we calculated in salts of our own choice. We haven't compared this nucleus's calculated couplings with measured ones.", "Spin–orbit coupling is left out, which can move the gradients at and beside Hf. In our tests it moved some heavy elements' by next to nothing, and Bi's in Bi₂Se₃ by over half.", "The gradients are those of the magnetic state, whose order, uneven filling of the orbitals or slight distortion can give a site a gradient or an asymmetry that the structure's symmetry forbids.", "The remaining notes are on the crystal's structure and ground state.", "r²SCAN can give a metal moments that are too large, or that the real one lacks, and can choose the wrong order.", "r²SCAN's large moments on Mn made several metals' volumes over 5% too large in our tests."], "caution": "The crystal's structure or ground state is in some doubt; see the notes after the results.", "values": {"sites": {"Ru": {"isomer_shift_mm_per_s": -0.05, "quadrupole_coupling_mm_per_s": -0.12, "Vzz_1e21_V_per_m2": -1.52, "asymmetry": 0, "Vzz_axis": "along c", "contact_hyperfine_field_T": null}}}, "structure": {"cell": {"a": 3.197, "c": 12.868}, "sites": [["Hf", "2g", 0, 0, 0.1363], ["Hf", "2g", 0, 0, 0.3731], ["Mn", "1c", 0.5, 0.5, 0], ["Mn", "2h", 0.5, 0.5, 0.2487], ["Ru", "1d", 0.5, 0.5, 0.5]], "relaxed_in": "r²SCAN", "starting_structure": "a calculated one from the Alexandria database"}, "ground_state": {"method": "r²SCAN", "program": "dft", "energy_above_hull_meV_per_atom": 101, "magnetic_order": "ferromagnetic", "kind_of_order_is_decided_in_this_method": false}, "notes_on_the_results": {"notes": ["At Ru the calculation gives a contact hyperfine field of −1.1 T, counted as positive along the crystal's net spin moment.", "By Löwdin's projections, Ru's d orbitals hold 7.44 electrons, and dxy + dx²−y² − (dxz + dyz)/2 − dz² is +0.01, with z along the axis of Vzz. These counts move charge from anions to cations, so they compare only between sites with like neighbours, and to about 0.03 electron. A positive imbalance makes Vzz more positive, but uneven p orbitals, which aren't counted, often outweigh it.", "The remaining notes are on the crystal's structure and ground state.", "The magnetic order is undecided, since the lowest states are too close to rank with confidence."]}, "run_times": {"this_property": ["r²SCAN single point with electric field gradients, 2 runs (8 atoms, spin-polarised): 58 s (1,452 k-points) and 96 s (3,240 k-points) on 16 vCPUs (AMD EPYC).", "r²SCAN single point (8 atoms, 784 k-points, spin-polarised): 3.2 min on 4 vCPUs (AMD EPYC).", "Together these used 54 vCPU-minutes."]}}